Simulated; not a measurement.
{"material": "amorphous Ni₅₀W₂₄Ir₁₄B₁₂", "nominal_atomic_percent": {"B": 12.0, "Ir": 14.0, "Ni": 50.0, "W": 24.0}, "how_its_cells_were_made": "The learned potential PET-MAD-S 1.6 cooled 6 melts of about 100 atoms (starting temperature 4400 to 4500 K) at 120 K/ps, with its pressure corrected to DFT's, to 45% of their starting temperature, and then to 300 K in a few ps. VASP, in r²SCAN at one k-point, without spin, then relaxed each glass's atoms and volume at 0 K. So fast a quench leaves more disorder than a real glass has, and the composition may really crystallise or unmix.", "cell": "Number 1 of 6. One cell's values scatter about the glass's.", "atoms_in_the_cell": {"B": 12, "Ir": 14, "Ni": 50, "W": 24}, "structure": {"method": "A learned potential's quench, relaxed in r²SCAN by VASP.", "cubic_cell_side_angstrom": 10.607, "positions_angstrom": {"B": [[0.42, 3.02, 0.05], [1.58, 7.54, 7.31], [7.14, 5.09, 4.64], [7.59, 4.3, 0.85], [7.27, 7.92, 5.61], [3.21, 7.57, 0.35], [0.93, 0.2, 0.75], [4.31, 8.86, 0.75], [4.34, 6.88, 4.06], [4.76, 8.34, 8.58], [3.27, 0.32, 6.12], [9.21, 5.4, 7.25]], "Ir": [[6.89, 2.15, 1.01], [2.65, 7.35, 5.35], [8.88, 3.85, 5.66], [3.96, 2.66, 4.11], [0.79, 9.12, 8.45], [1.97, 5.14, 7.77], [6.76, 6.15, 0.04], [7.87, 7.86, 1.72], [0.05, 1.23, 9.54], [5.36, 0.7, 5.54], [1.09, 10.2, 2.86], [5.21, 0.18, 10.6], [5.9, 8.89, 6.94], [0.62, 4.12, 1.9]], "Ni": [[1.62, 1.34, 4.97], [3.34, 9.25, 9.64], [1.06, 3.17, 6.33], [3.71, 6.87, 7.6], [5.69, 6.3, 5.95], [5.91, 2.35, 7.5], [1.45, 8.83, 0.58], [5.43, 9.0, 2.34], [7.17, 4.85, 7.39], [3.28, 4.53, 2.36], [7.13, 0.3, 7.7], [4.24, 2.46, 9.33], [10.13, 7.95, 6.43], [3.38, 10.44, 1.7], [9.05, 9.68, 8.54], [9.74, 9.85, 0.31], [8.87, 7.94, 4.16], [3.5, 2.34, 6.7], [4.82, 8.75, 4.66], [2.15, 0.55, 7.87], [2.43, 3.61, 0.24], [7.35, 10.26, 1.36], [3.29, 9.12, 7.13], [8.2, 2.53, 8.03], [1.96, 6.26, 1.13], [8.7, 5.21, 9.2], [3.32, 10.56, 4.11], [5.58, 4.36, 1.43], [1.62, 3.78, 4.16], [0.53, 8.01, 4.28], [10.58, 6.51, 8.22], [10.22, 3.76, 8.07], [9.24, 5.56, 0.98], [1.57, 6.03, 3.45], [0.51, 5.02, 10.09], [8.39, 9.52, 6.25], [7.39, 5.43, 2.6], [8.78, 3.4, 2.17], [5.2, 5.1, 3.74], [8.25, 1.16, 3.07], [9.87, 10.55, 4.65], [8.35, 6.28, 5.65], [6.51, 7.21, 3.86], [2.55, 0.98, 10.36], [5.86, 3.79, 5.68], [9.03, 3.14, 10.37], [10.13, 1.51, 1.5], [5.81, 6.64, 8.47], [9.34, 9.71, 2.57], [2.05, 7.1, 9.41]], "W": [[7.19, 9.73, 4.07], [9.44, 7.56, 10.09], [4.0, 5.4, 10.13], [2.02, 1.97, 2.42], [3.39, 4.88, 5.45], [8.03, 0.84, 9.83], [1.23, 9.72, 5.92], [8.04, 7.39, 7.93], [4.79, 6.71, 1.73], [4.64, 0.32, 8.15], [10.17, 2.39, 4.03], [6.88, 8.73, 9.9], [0.44, 5.7, 5.76], [1.89, 2.87, 8.67], [4.27, 2.39, 1.23], [5.55, 0.78, 2.89], [10.2, 1.13, 6.93], [7.88, 1.46, 5.65], [4.63, 4.49, 7.74], [10.47, 7.54, 1.99], [6.43, 3.78, 9.56], [6.74, 3.06, 3.6], [9.65, 5.36, 3.56], [2.79, 8.2, 2.85]]}}, "density": {"method": "The volume that VASP's r²SCAN gave after the learned potential's quench.", "known_error": "Against 31 measured amorphous metals it was 3% high on average, and its root-mean-square error in a change was 9%.", "g_per_cm3": 14.1}, "resistivity": {"method": "Calculated by the Kubo–Greenwood formula, in r²SCAN without spin, by our plane-wave PAW DFT code, at 500 eV on a shifted 3×3×3 mesh. The formula's delta function is broadened to a half-width of 0.1 eV at 1/e of its height. The conductivity is averaged over the axes. The structure is VASP's relaxed one, with no thermal motion, so the temperature enters only by the Fermi function. Spin–orbit coupling, localisation beyond the cell, and a real sample's impurities, voids and surfaces are left out.", "known_error": "It narrowly missed our bar on 93 measured amorphous metals with under 40% of Mn, Fe and Co. It was about 10% low on average, and the root-mean-square error of the logarithm was 26% (32% among films), against 53% for one constant. By a split made afterwards, the 71 that are based on transition metals give 21% against 28%, with 83% of clearly different pairs in the right order, where our bar is 85%. All ten that measure over 300 µΩ cm came out at 0.4 to 0.7 of that. Only one of the 93 held nitrogen, and none was a boride or phosphide of an early transition metal.", "cautions": ["Some of these results are doubtful; see the notes after them."], "at_300_k_microohm_cm": 158.0, "at_other_broadenings_microohm_cm": {"0.05 eV": 163.0, "0.2 eV": 150.0, "0.4 eV": 140.0}, "notes_on_the_results": {"cautions": ["In this cell, the program found no broadening at which the conductivity is level at 300 K.", "Among the checked alloys that were calculated at 100 to 200 µΩ cm, one constant did as well as this method (22%), so a small difference from another such alloy may not be real."]}}, "density_of_states": {"method": "Our sums over the same levels, in r²SCAN without spin, by our plane-wave PAW DFT code, each broadened by exp(−x²/s²) with s = 0.15 eV, and counting both spins.", "known_error": "It wasn't checked against measurements. A measured Sommerfeld coefficient is larger than the bare one, by the electrons' coupling to vibrations and spins.", "at_the_fermi_level_per_ev_and_atom": 0.7}, "run_times": ["r²SCAN ground state and Kubo–Greenwood sums in our DFT code (100 atoms): 203 s on 16 vCPUs (AMD EPYC)."]}